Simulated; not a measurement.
{"formula": "Sc2Sb", "space_group": "P4/nmm", "property": "electron–phonon coupling and superconductivity", "method": {"name": "An attempt at harmonic phonons and their coupling to the electrons by linear response in r²SCAN, without spin–orbit coupling, and then at the isotropic Eliashberg equations, with an assumed μ* of 0.13, the conventional value (arXiv:cond-mat/9604124), which we take at the phonons' root mean square energy", "program": "dft", "known_error": "In our tests on 39 superconductors it gave 0.3 to 5.5 times the measured transition temperature, and typically 1.3 times, on 20 its λ was typically 1.5 times the value inferred from experiment, and a few metals that hardly superconduct, or don't, got transitions of up to 12 K."}, "notes": ["The remaining notes are on the crystal's structure and ground state.", "r²SCAN can give a metal moments that are too large, or that the real one lacks, and can choose the wrong order."], "caution": "Some of these results are doubtful; see the notes after them.", "values": {"electron_phonon_coupling_lambda": null, "superconducting_temperature_K": null}, "structure": {"origin_choice": 2, "cell": {"a": 4.219, "c": 7.834}, "sites": [["Sc", "2a", 0.75, 0.25, 0], ["Sc", "2c", 0.25, 0.25, 0.3446], ["Sb", "2c", 0.25, 0.25, 0.7199]], "relaxed_in": "r²SCAN", "starting_structure": "a measured one from the Crystallography Open Database"}, "ground_state": {"method": "r²SCAN", "program": "dft", "energy_above_hull_meV_per_atom": 0, "magnetic_order": "ferromagnetic", "kind_of_order_is_decided_in_this_method": false}, "notes_on_the_results": {"notes": ["No value is given. The ground state has moments, which a run in PBEsol didn't keep, and this calculation is of the crystal without them.", "The run's numbers follow all the same. They may be far off.", "The DFT code relaxed the crystal again in r²SCAN, where its volume is 0.3% smaller. Linear response gave its harmonic phonons and their coupling to the electrons, on a mesh that stands for a supercell 11 Å wide. The electrons' smearing of 0.4 eV, with which the phonons were calculated, can hide a weak charge-density wave. For the sums over the Fermi surface, the phonons and their coupling were interpolated onto a much denser mesh.", "Coupling: λ = 0.27, with 0.85 states per eV per atom at r²SCAN's Fermi level. The phonons that couple have a logarithmic mean of 18.6 meV and a root mean square of 21.4 meV, so λ⟨ω²⟩ = 123 meV². That product goes inversely as the mass of the atoms that move, so it weighs light atoms most, and compares the strength of scattering only between crystals of like masses. The highest phonon is 34.4 meV.", "Phonons under 22.1 meV give half of λ. By wavevector, the 45% of the zone that couples most strongly gives half. The three lowest of the 18 branches give 22%. By the atoms that move, Sc gives 0.19 and Sb gives 0.08.", "Transition: the isotropic Eliashberg equations give none down to 0.1 K with an assumed repulsion of μ* = 0.13, or even 0.10.", "The coupling makes the electrons 1 + λ = 1.27 times as heavy, and with that their heat capacity over the temperature is γ = 7.64 mJ/(mol K²) per formula unit. The bands alone give a plasma energy of E = 2.8 eV and a Fermi speed of v = 0.29 × 10⁶ m/s, in the mean over directions. With no isotropic transition, no gap, penetration depth or coherence length is given.", "With an eighth of the points on the mesh for the Fermi surface, λ comes out 3% higher. The full mesh's density of states is within 3% of the converged one. The phonons' own mesh wasn't refined. At q = (0, 0, 0.5), q = (0.5, 0, 0.5) and q = (0.5, 0.5, 0.5) in the reciprocal axes of the cell that is given, where a distortion would double the primitive cell, the phonons are merely interpolated, so an instability there could be missed.", "The remaining notes are on the crystal's structure and ground state.", "The magnetic order is undecided, since the lowest states are too close to rank with confidence."]}, "run_times": {"this_property": ["r²SCAN single point, 2 runs (6 atoms): 7 s (64 k-points) and 12 s (648 k-points) on 4 vCPUs (AMD EPYC).", "r²SCAN relaxation (6 atoms, 294 k-points, 5 steps): 15 s on 4 vCPUs (AMD EPYC).", "r²SCAN DFPT electron–phonon coupling with its ground state, Boltzmann resistivity and Eliashberg equations (6 atoms, 216 k-points, 8-point q-mesh, 4,096-point fine k- and q-mesh): 16 min on 16 vCPUs (AMD EPYC).", "Together these used 4.3 vCPU-hours."]}}